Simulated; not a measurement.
{"material": "amorphous Hf₀.₆Si₀.₄O₂ on GaSb", "family": "amorphous insulators on silicon, germanium and other cubic channels", "design": {"channel": "GaSb", "host": "Hf", "guest": "Si", "share": 0.4, "nitrogen": 0}, "what": "one periodic stack of amorphous Hf₀.₆Si₀.₄O₂ and GaSb(001), with two interfaces", "formula": "Ga48Hf32O118Sb40Si21", "method": "A stack is periodic, with two abrupt interfaces on GaSb(001), and has no native oxide, interlayer, hydrogen or fixed charge. Both of the channel's faces end in Ga. The insulator has just enough extra anions to take the electrons of the faces' cut bonds. The insulator was melted and quenched between the faces by the learned potential PET-MAD, with every mass set to 25 u, under restraints that keep the channel whole, its back bonds free of anions, the anions apart and the film unpolarised. Then r²SCAN relaxed it for up to about eight steps at one k-point, with the channel's inner planes held, and lined up the two sides by the potentials at their atoms. The insulator's edges are medians over 6 cells of the glass alone, which PET-MAD quenched and r²SCAN relaxed. They are from PBE0 with 1/ε∞ of exact exchange, in one snapshot of PET-MAD's zero-point and 300 K vibrations. The channel's edges are HSE06's at r²SCAN's lattice, with the valence edge raised as spin–orbit coupling raises r²SCAN's. The code is our DFT code, but for the channel's lattice and spin–orbit shift and the glass's ε∞, which are VASP's.", "check_against_measurements": {"summary": "This method failed its check, against internal photoemission from one group on 12 channels and photoemission from seven groups on silicon. Between channels, a change in the insulator's conduction edge over the channel's valence edge was 0.68 eV off (root mean square), where 0.5 was allowed and predicting no change gives 0.70. A change of insulator was 0.69 eV off for electrons, against 0.64, and 0.87 for holes, against 0.92. Without silica, both were about twice as far off as predicting no change. Against internal photoemission, the conduction edges of insulators other than silica lay 0.5 eV too low on silicon, on average, and 0.5 eV too high on germanium. Barriers for holes were 0.7 eV too high on average, and Al₂O₃'s and HfO₂'s on silicon 0.9 to 2.3 eV too high. Nine of the alloy channels weren't compared, SiGe among them. The channel's gap, which the barrier for electrons subtracts, is unchecked, as are the density, the permittivity and the bonds.", "properties": {}}, "caveats": ["The potential feels no long-range field, and it sets where the ions near the interface end up, and so the interface's dipole. Melting eight pairs again in r²SCAN moved their mean barriers by up to 0.7 eV, and the standard errors leave that out.", "A stack has a gap if r²SCAN gives it over 0.3 eV at its one k-point. The others are averaged in, and the mean is unsound if they are the majority.", "By our own rule, a cell is partly crystallised if its cations' strongest Bragg peak is over half a perfect crystal's. Glassy ones have 0.15 to 0.4 of it, and some lie between.", "The hybrid's gaps of these glasses can miss those of real films by about 2 eV either way. Silica's is 9.9 eV against a measured 8.9 (Afanas'ev and Stesmans, 2000)."], "this_stack": {"electron_barrier_ev": 2.474, "hole_barrier_ev": 4.385, "r2scan_gap_at_one_k_point_ev": 1.053}, "mean_of_all_stacks": {"electron_barrier_ev": 2.947, "hole_barrier_ev": 3.909, "percent_with_a_gap": 100.0}, "partly_crystallised": false, "strongest_bragg_peak_of_the_cations": 0.176, "mean_atom_of_the_channel_faces": {"bonds_to_insulator_anions": 2.062, "bonds_to_insulator_cations": 0.125, "bonds_along_the_face": 0.0, "share_with_under_four_bonds": 0.0}, "largest_force_left_ev_angstrom": 0.322, "quench_ps": 13.8, "structure_from_learned_potential": {"lattice_angstrom": [[12.272, 0.0, 0.0], [0.0, 12.272, 0.0], [0.0, 0.0, 32.62]], "sites_fractional": [["Ga", 0.961, 0.965, 0.4734], ["Ga", 0.2629, 0.2464, 0.4733], ["Ga", 0.9694, 0.4464, 0.4716], ["Ga", 0.2832, 0.7607, 0.4776], ["Ga", 0.4652, 0.9616, 0.4746], ["Ga", 0.7248, 0.2552, 0.4706], ["Ga", 0.4283, 0.4567, 0.4768], ["Ga", 0.749, 0.764, 0.465], ["Sb", 0.122, 0.3573, 0.4252], ["Sb", 0.3677, 0.1087, 0.4249], ["Sb", 0.1223, 0.867, 0.4294], ["Sb", 0.3625, 0.6153, 0.4252], ["Sb", 0.6012, 0.381, 0.4259], ["Sb", 0.8578, 0.1176, 0.427], ["Sb", 0.6133, 0.8778, 0.4214], ["Sb", 0.8698, 0.611, 0.4271], ["Ga", 0.9898, 0.2379, 0.3781], ["Ga", 0.2386, 0.9909, 0.3776], ["Ga", 0.998, 0.744, 0.3798], ["Ga", 0.2388, 0.494, 0.3768], ["Ga", 0.4956, 0.2431, 0.3784], ["Ga", 0.7459, 0.9992, 0.3755], ["Ga", 0.4931, 0.7409, 0.3771], ["Ga", 0.7404, 0.494, 0.3782], ["Sb", 0.125, 0.125, 0.3292], ["Sb", 0.375, 0.375, 0.3292], ["Sb", 0.125, 0.625, 0.3292], ["Sb", 0.375, 0.875, 0.3292], ["Sb", 0.625, 0.125, 0.3292], ["Sb", 0.875, 0.375, 0.3292], ["Sb", 0.625, 0.625, 0.3292], ["Sb", 0.875, 0.875, 0.3292], ["Ga", 0.0, 0.0, 0.2822], ["Ga", 0.25, 0.25, 0.2822], ["Ga", 0.0, 0.5, 0.2822], ["Ga", 0.25, 0.75, 0.2822], ["Ga", 0.5, 0.0, 0.2822], ["Ga", 0.75, 0.25, 0.2822], ["Ga", 0.5, 0.5, 0.2822], ["Ga", 0.75, 0.75, 0.2822], ["Sb", 0.125, 0.375, 0.2351], ["Sb", 0.375, 0.125, 0.2351], ["Sb", 0.125, 0.875, 0.2351], ["Sb", 0.375, 0.625, 0.2351], ["Sb", 0.625, 0.375, 0.2351], ["Sb", 0.875, 0.125, 0.2351], ["Sb", 0.625, 0.875, 0.2351], ["Sb", 0.875, 0.625, 0.2351], ["Ga", 0.0, 0.25, 0.1881], ["Ga", 0.25, 0.0, 0.1881], ["Ga", 0.0, 0.75, 0.1881], ["Ga", 0.25, 0.5, 0.1881], ["Ga", 0.5, 0.25, 0.1881], ["Ga", 0.75, 0.0, 0.1881], ["Ga", 0.5, 0.75, 0.1881], ["Ga", 0.75, 0.5, 0.1881], ["Sb", 0.125, 0.125, 0.1411], ["Sb", 0.375, 0.375, 0.1411], ["Sb", 0.125, 0.625, 0.1411], ["Sb", 0.375, 0.875, 0.1411], ["Sb", 0.625, 0.125, 0.1411], ["Sb", 0.875, 0.375, 0.1411], ["Sb", 0.625, 0.625, 0.1411], ["Sb", 0.875, 0.875, 0.1411], ["Ga", 0.9983, 0.0048, 0.0961], ["Ga", 0.2483, 0.2524, 0.0931], ["Ga", 0.0113, 0.4909, 0.095], ["Ga", 0.2536, 0.7518, 0.0928], ["Ga", 0.5006, 0.0028, 0.0898], ["Ga", 0.7476, 0.2474, 0.0942], ["Ga", 0.5022, 0.4996, 0.0943], ["Ga", 0.757, 0.7452, 0.093], ["Sb", 0.1503, 0.3953, 0.0472], ["Sb", 0.3778, 0.1431, 0.0407], ["Sb", 0.1322, 0.893, 0.0496], ["Sb", 0.3908, 0.633, 0.0443], ["Sb", 0.6297, 0.3779, 0.0478], ["Sb", 0.8871, 0.1367, 0.0484], ["Sb", 0.6473, 0.8826, 0.0439], ["Sb", 0.8922, 0.6184, 0.0489], ["Ga", 0.018, 0.2742, 0.0046], ["Ga", 0.208, 0.0573, 0.001], ["Ga", 0.9998, 0.7718, 0.0072], ["Ga", 0.2985, 0.5325, 0.9819], ["Ga", 0.4666, 0.3169, 0.9974], ["Ga", 0.819, 0.9734, 0.0025], ["Ga", 0.5759, 0.7075, 0.0062], ["Ga", 0.7913, 0.4654, 0.0023], ["Si", 0.8952, 0.542, 0.8295], ["Hf", 0.1717, 0.5051, 0.8344], ["O", 0.3523, 0.4619, 0.7058], ["Si", 0.9615, 0.9076, 0.6737], ["Hf", 0.4376, 0.764, 0.9174], ["Si", 0.8408, 0.4299, 0.534], ["O", 0.6454, 0.4015, 0.8107], ["Hf", 0.5495, 0.0344, 0.88], ["O", 0.3654, 0.2688, 0.8226], ["Hf", 0.0903, 0.4345, 0.6467], ["Si", 0.5631, 0.3665, 0.9128], ["Hf", 0.6248, 0.4011, 0.6071], ["O", 0.5908, 0.7211, 0.7854], ["O", 0.7385, 0.2698, 0.729], ["O", 0.0283, 0.4579, 0.9005], ["O", 0.0628, 0.9838, 0.6884], ["O", 0.0791, 0.1106, 0.8503], ["O", 0.3586, 0.6481, 0.6431], ["Si", 0.6619, 0.2872, 0.8328], ["O", 0.5429, 0.3999, 0.6637], ["O", 0.7793, 0.2312, 0.8263], ["O", 0.1137, 0.2948, 0.9355], ["Hf", 0.2707, 0.9148, 0.8038], ["Si", 0.1422, 0.4153, 0.9223], ["Hf", 0.1215, 0.1323, 0.9187], ["O", 0.1631, 0.3533, 0.8079], ["Si", 0.9134, 0.6098, 0.7466], ["O", 0.4217, 0.8497, 0.8128], ["O", 0.1663, 0.7019, 0.7102], ["Si", 0.2142, 0.1197, 0.5564], ["O", 0.8226, 0.0372, 0.8729], ["O", 0.6597, 0.4976, 0.7381], ["Hf", 0.6706, 0.6591, 0.7315], ["O", 0.3399, 0.2772, 0.6657], ["O", 0.0866, 0.5943, 0.6457], ["O", 0.4615, 0.6733, 0.8667], ["Hf", 0.5383, 0.1548, 0.552], ["Hf", 0.7621, 0.0773, 0.8141], ["Si", 0.3769, 0.8445, 0.7253], ["O", 0.6185, 0.8803, 0.5972], ["O", 0.24, 0.2094, 0.8778], ["O", 0.5256, 0.3369, 0.75], ["O", 0.6403, 0.1996, 0.5115], ["O", 0.2045, 0.7485, 0.524], ["O", 0.8153, 0.0249, 0.9476], ["O", 0.1731, 0.5499, 0.7707], ["Hf", 0.9754, 0.026, 0.5778], ["O", 0.3609, 0.3998, 0.9735], ["O", 0.5053, 0.998, 0.5297], ["Si", 0.7506, 0.9439, 0.7179], ["Si", 0.3683, 0.2423, 0.8713], ["Si", 0.2949, 0.3427, 0.7059], ["O", 0.109, 0.1183, 0.5866], ["O", 0.0883, 0.1428, 0.9827], ["O", 0.8527, 0.229, 0.9142], ["Hf", 0.0224, 0.0587, 0.7398], ["O", 0.6311, 0.9737, 0.8305], ["O", 0.1986, 0.7798, 0.6337], ["O", 0.9196, 0.0588, 0.7956], ["Hf", 0.8851, 0.8934, 0.9116], ["Si", 0.0144, 0.0118, 0.8269], ["Si", 0.5804, 0.4448, 0.7712], ["O", 0.5022, 0.9075, 0.9069], ["O", 0.9115, 0.3259, 0.6797], ["Si", 0.1405, 0.6734, 0.7575], ["Si", 0.7869, 0.116, 0.9126], ["O", 0.2185, 0.407, 0.6139], ["O", 0.7732, 0.777, 0.9113], ["O", 0.0163, 0.7856, 0.9024], ["O", 0.5615, 0.2993, 0.9541], ["O", 0.9712, 0.45, 0.5276], ["O", 0.7062, 0.9967, 0.6767], ["O", 0.9835, 0.0401, 0.5189], ["Hf", 0.2043, 0.1952, 0.8106], ["Hf", 0.0535, 0.7623, 0.8391], ["Si", 0.1104, 0.7116, 0.6646], ["O", 0.0089, 0.4846, 0.8139], ["O", 0.4361, 0.348, 0.8903], ["O", 0.7131, 0.01, 0.7599], ["Hf", 0.8617, 0.2834, 0.6219], ["O", 0.8245, 0.3589, 0.4908], ["Si", 0.3348, 0.7731, 0.6387], ["Hf", 0.6059, 0.2724, 0.6971], ["Hf", 0.5088, 0.8422, 0.5576], ["O", 0.9024, 0.1411, 0.717], ["O", 0.3757, 0.3267, 0.4931], ["O", 0.032, 0.9932, 0.9184], ["O", 0.2705, 0.9035, 0.7439], ["O", 0.1867, 0.8728, 0.8618], ["O", 0.6564, 0.1164, 0.9106], ["O", 0.5653, 0.7137, 0.9487], ["O", 0.0076, 0.6961, 0.7676], ["Si", 0.4786, 0.5478, 0.5608], ["O", 0.7034, 0.2861, 0.6433], ["O", 0.2387, 0.4356, 0.8881], ["Hf", 0.7298, 0.997, 0.6158], ["O", 0.9291, 0.3205, 0.7606], ["O", 0.481, 0.9205, 0.7375], ["Hf", 0.5828, 0.8834, 0.7799], ["O", 0.2504, 0.9925, 0.5489], ["O", 0.8592, 0.132, 0.6044], ["O", 0.905, 0.8631, 0.9775], ["O", 0.1556, 0.5143, 0.9559], ["O", 0.5188, 0.1505, 0.7192], ["O", 0.3966, 0.5397, 0.5235], ["O", 0.8066, 0.9558, 0.5606], ["Hf", 0.0386, 0.6274, 0.9246], ["O", 0.8362, 0.5708, 0.7855], ["O", 0.2279, 0.0264, 0.9425], ["O", 0.6491, 0.3143, 0.881], ["O", 0.1861, 0.7511, 0.7952], ["O", 0.3022, 0.8192, 0.9403], ["Hf", 0.0659, 0.3972, 0.7578], ["O", 0.8278, 0.6628, 0.7158], ["O", 0.7858, 0.5489, 0.5302], ["O", 0.1895, 0.1798, 0.5137], ["O", 0.3538, 0.6073, 0.9339], ["O", 0.5071, 0.2927, 0.5847], ["O", 0.0022, 0.7832, 0.6685], ["O", 0.6878, 0.8317, 0.7313], ["O", 0.6245, 0.105, 0.5963], ["O", 0.9905, 0.5184, 0.726], ["O", 0.1003, 0.969, 0.7915], ["O", 0.677, 0.7874, 0.522], ["O", 0.4107, 0.8321, 0.4981], ["O", 0.0498, 0.8824, 0.5787], ["O", 0.8303, 0.4703, 0.8629], ["O", 0.3689, 0.828, 0.5943], ["O", 0.991, 0.3715, 0.6085], ["O", 0.703, 0.6267, 0.9928], ["Hf", 0.7005, 0.6332, 0.5692], ["O", 0.7399, 0.4563, 0.9451], ["O", 0.1015, 0.7348, 0.9661], ["O", 0.3747, 0.8467, 0.6757], ["O", 0.5578, 0.4993, 0.9078], ["O", 0.3837, 0.7221, 0.7453], ["O", 0.3208, 0.0748, 0.7989], ["O", 0.4901, 0.5294, 0.7854], ["O", 0.8867, 0.5971, 0.9372], ["Hf", 0.1991, 0.8508, 0.5685], ["O", 0.8226, 0.7424, 0.5734], ["O", 0.8829, 0.9199, 0.716], ["O", 0.914, 0.3719, 0.9789], ["O", 0.3225, 0.1817, 0.5771], ["O", 0.3138, 0.2653, 0.7458], ["Hf", 0.3983, 0.5223, 0.8872], ["O", 0.5256, 0.674, 0.5676], ["O", 0.6892, 0.5486, 0.6192], ["Hf", 0.1604, 0.8726, 0.924], ["O", 0.4445, 0.4868, 0.6046], ["Hf", 0.4477, 0.1949, 0.7705], ["O", 0.5605, 0.6501, 0.6894], ["Hf", 0.7181, 0.6304, 0.9331], ["Hf", 0.4556, 0.5423, 0.6701], ["Si", 0.7982, 0.8368, 0.5407], ["O", 0.1595, 0.3685, 0.7031], ["Hf", 0.4304, 0.6714, 0.8018], ["O", 0.9595, 0.9025, 0.8461], ["Hf", 0.8692, 0.394, 0.9171], ["O", 0.5815, 0.187, 0.8157], ["O", 0.1098, 0.182, 0.7604], ["Si", 0.8682, 0.2679, 0.7216], ["O", 0.8947, 0.9462, 0.6343], ["O", 0.8604, 0.8445, 0.4949], ["Hf", 0.351, 0.3195, 0.6082], ["O", 0.5936, 0.4871, 0.5511], ["O", 0.7845, 0.367, 0.5737], ["O", 0.4305, 0.1351, 0.8851], ["O", 0.928, 0.6598, 0.8485], ["O", 0.324, 0.5603, 0.8319], ["O", 0.1317, 0.6372, 0.8701]]}, "structure_after_r2scan": {"lattice_angstrom": [[12.272, 0.0, 0.0], [0.0, 12.272, 0.0], [0.0, 0.0, 32.62]], "sites_fractional": [["Ga", 0.9649, 0.9707, 0.4711], ["Ga", 0.2644, 0.2552, 0.472], ["Ga", 0.9755, 0.4535, 0.4704], ["Ga", 0.2855, 0.7608, 0.4759], ["Ga", 0.4663, 0.9649, 0.4715], ["Ga", 0.7334, 0.2583, 0.4675], ["Ga", 0.4322, 0.4604, 0.4729], ["Ga", 0.7528, 0.7679, 0.4616], ["Sb", 0.1236, 0.362, 0.4241], ["Sb", 0.3683, 0.1141, 0.4246], ["Sb", 0.1257, 0.8697, 0.4294], ["Sb", 0.3628, 0.6175, 0.4229], ["Sb", 0.6043, 0.3825, 0.4252], ["Sb", 0.8618, 0.1196, 0.4255], ["Sb", 0.6144, 0.8802, 0.4197], ["Sb", 0.8721, 0.613, 0.4265], ["Ga", 0.9928, 0.2406, 0.3771], ["Ga", 0.2407, 0.9934, 0.3772], ["Ga", 0.0005, 0.7462, 0.3794], ["Ga", 0.2395, 0.4954, 0.3755], ["Ga", 0.4971, 0.2445, 0.3778], ["Ga", 0.7477, 0.0012, 0.3745], ["Ga", 0.4941, 0.7418, 0.376], ["Ga", 0.7421, 0.4962, 0.3775], ["Sb", 0.125, 0.125, 0.3292], ["Sb", 0.375, 0.375, 0.3292], ["Sb", 0.125, 0.625, 0.3292], ["Sb", 0.375, 0.875, 0.3292], ["Sb", 0.625, 0.125, 0.3292], ["Sb", 0.875, 0.375, 0.3292], ["Sb", 0.625, 0.625, 0.3292], ["Sb", 0.875, 0.875, 0.3292], ["Ga", 0.0, 0.0, 0.2822], ["Ga", 0.25, 0.25, 0.2822], ["Ga", 0.0, 0.5, 0.2822], ["Ga", 0.25, 0.75, 0.2822], ["Ga", 0.5, 0.0, 0.2822], ["Ga", 0.75, 0.25, 0.2822], ["Ga", 0.5, 0.5, 0.2822], ["Ga", 0.75, 0.75, 0.2822], ["Sb", 0.125, 0.375, 0.2351], ["Sb", 0.375, 0.125, 0.2351], ["Sb", 0.125, 0.875, 0.2351], ["Sb", 0.375, 0.625, 0.2351], ["Sb", 0.625, 0.375, 0.2351], ["Sb", 0.875, 0.125, 0.2351], ["Sb", 0.625, 0.875, 0.2351], ["Sb", 0.875, 0.625, 0.2351], ["Ga", 0.0, 0.25, 0.1881], ["Ga", 0.25, 0.0, 0.1881], ["Ga", 0.0, 0.75, 0.1881], ["Ga", 0.25, 0.5, 0.1881], ["Ga", 0.5, 0.25, 0.1881], ["Ga", 0.75, 0.0, 0.1881], ["Ga", 0.5, 0.75, 0.1881], ["Ga", 0.75, 0.5, 0.1881], ["Sb", 0.125, 0.125, 0.1411], ["Sb", 0.375, 0.375, 0.1411], ["Sb", 0.125, 0.625, 0.1411], ["Sb", 0.375, 0.875, 0.1411], ["Sb", 0.625, 0.125, 0.1411], ["Sb", 0.875, 0.375, 0.1411], ["Sb", 0.625, 0.625, 0.1411], ["Sb", 0.875, 0.875, 0.1411], ["Ga", 0.0012, 0.0021, 0.0961], ["Ga", 0.2509, 0.2512, 0.0926], ["Ga", 0.0122, 0.4915, 0.095], ["Ga", 0.2571, 0.7485, 0.0921], ["Ga", 0.5012, 0.003, 0.0904], ["Ga", 0.7481, 0.2462, 0.094], ["Ga", 0.5029, 0.4988, 0.0931], ["Ga", 0.7554, 0.7463, 0.0927], ["Sb", 0.1502, 0.3937, 0.0458], ["Sb", 0.3794, 0.1378, 0.0407], ["Sb", 0.1326, 0.8875, 0.0487], ["Sb", 0.3891, 0.6274, 0.0412], ["Sb", 0.6295, 0.3734, 0.0457], ["Sb", 0.8881, 0.1328, 0.0481], ["Sb", 0.6463, 0.8876, 0.0431], ["Sb", 0.8906, 0.6159, 0.0487], ["Ga", 0.0194, 0.2651, 0.005], ["Ga", 0.2123, 0.049, 0.0013], ["Ga", 0.0007, 0.7649, 0.0061], ["Ga", 0.297, 0.5114, 0.9803], ["Ga", 0.4714, 0.3024, 0.9956], ["Ga", 0.82, 0.972, 0.0014], ["Ga", 0.5736, 0.7129, 0.0069], ["Ga", 0.8004, 0.455, 0.0038], ["Si", 0.8911, 0.5337, 0.83], ["Hf", 0.1698, 0.4979, 0.8256], ["O", 0.3449, 0.4583, 0.6994], ["Si", 0.9454, 0.8859, 0.6689], ["Hf", 0.4352, 0.7346, 0.9166], ["Si", 0.8458, 0.4342, 0.5314], ["O", 0.624, 0.3953, 0.8093], ["Hf", 0.5529, 0.0055, 0.8821], ["O", 0.3589, 0.2452, 0.8142], ["Hf", 0.1164, 0.4351, 0.6342], ["Si", 0.5413, 0.332, 0.9057], ["Hf", 0.6301, 0.4086, 0.6013], ["O", 0.5911, 0.7281, 0.792], ["O", 0.7422, 0.248, 0.7278], ["O", 0.0159, 0.4531, 0.8999], ["O", 0.0505, 0.9513, 0.6866], ["O", 0.067, 0.0985, 0.8457], ["O", 0.36, 0.6679, 0.644], ["Si", 0.6464, 0.2721, 0.824], ["O", 0.5369, 0.4034, 0.655], ["O", 0.7686, 0.2256, 0.8198], ["O", 0.1042, 0.2831, 0.9274], ["Hf", 0.2563, 0.903, 0.8048], ["Si", 0.1327, 0.4051, 0.9164], ["Hf", 0.1266, 0.1202, 0.9178], ["O", 0.157, 0.3462, 0.7966], ["Si", 0.8925, 0.6076, 0.7476], ["O", 0.4082, 0.8423, 0.8149], ["O", 0.1537, 0.7079, 0.7076], ["Si", 0.2155, 0.1191, 0.551], ["O", 0.7988, 0.0407, 0.8706], ["O", 0.6592, 0.465, 0.7302], ["Hf", 0.6427, 0.6473, 0.735], ["O", 0.3191, 0.2895, 0.6519], ["O", 0.1095, 0.5929, 0.6411], ["O", 0.454, 0.6546, 0.8633], ["Hf", 0.544, 0.1584, 0.5474], ["Hf", 0.7496, 0.0706, 0.8088], ["Si", 0.3725, 0.8748, 0.7243], ["O", 0.6177, 0.8859, 0.5931], ["O", 0.2374, 0.1839, 0.8731], ["O", 0.5056, 0.3362, 0.748], ["O", 0.6478, 0.2006, 0.5078], ["O", 0.2098, 0.7477, 0.5234], ["O", 0.8263, 0.0288, 0.9464], ["O", 0.1585, 0.5457, 0.7628], ["Hf", 0.9774, 0.0275, 0.5755], ["O", 0.3604, 0.3799, 0.973], ["O", 0.5084, 0.0029, 0.5262], ["Si", 0.7312, 0.9227, 0.7125], ["Si", 0.3642, 0.2093, 0.862], ["Si", 0.2878, 0.3385, 0.6967], ["O", 0.1155, 0.1167, 0.584], ["O", 0.1, 0.1417, 0.9813], ["O", 0.8207, 0.2321, 0.913], ["Hf", 0.017, 0.0242, 0.7386], ["O", 0.6207, 0.9662, 0.8274], ["O", 0.197, 0.7926, 0.6335], ["O", 0.9066, 0.0405, 0.7933], ["Hf", 0.8868, 0.8931, 0.9123], ["Si", 0.9987, 0.9982, 0.8259], ["Si", 0.5737, 0.4365, 0.7665], ["O", 0.5038, 0.877, 0.9067], ["O", 0.9137, 0.2967, 0.6788], ["Si", 0.1249, 0.6714, 0.7536], ["Si", 0.7698, 0.1114, 0.913], ["O", 0.2225, 0.4132, 0.5919], ["O", 0.7694, 0.7849, 0.9123], ["O", 0.0176, 0.7783, 0.9014], ["O", 0.5568, 0.2812, 0.9496], ["O", 0.9765, 0.4545, 0.5266], ["O", 0.6951, 0.9846, 0.6721], ["O", 0.986, 0.0448, 0.5172], ["Hf", 0.1885, 0.1839, 0.8066], ["Hf", 0.047, 0.7582, 0.8378], ["Si", 0.1096, 0.7128, 0.6601], ["O", 0.0028, 0.4777, 0.8113], ["O", 0.4125, 0.3148, 0.8874], ["O", 0.7048, 0.9874, 0.7562], ["Hf", 0.8644, 0.2848, 0.6205], ["O", 0.8317, 0.3638, 0.488], ["Si", 0.3337, 0.7923, 0.6385], ["Hf", 0.6171, 0.3013, 0.6957], ["Hf", 0.5056, 0.8489, 0.5542], ["O", 0.9006, 0.1117, 0.7164], ["O", 0.3735, 0.337, 0.4947], ["O", 0.0356, 0.9859, 0.9174], ["O", 0.2547, 0.8979, 0.7431], ["O", 0.1806, 0.8601, 0.8614], ["O", 0.6418, 0.0895, 0.9199], ["O", 0.5607, 0.6845, 0.9493], ["O", 0.993, 0.6927, 0.7655], ["Si", 0.4793, 0.5586, 0.555], ["O", 0.7108, 0.3051, 0.6419], ["O", 0.2246, 0.4237, 0.88], ["Hf", 0.7278, 0.9997, 0.6122], ["O", 0.9389, 0.295, 0.7577], ["O", 0.4561, 0.9722, 0.7427], ["Hf", 0.5644, 0.8835, 0.7767], ["O", 0.2486, 0.992, 0.5418], ["O", 0.8632, 0.1338, 0.6031], ["O", 0.9073, 0.861, 0.9772], ["O", 0.1567, 0.4998, 0.9509], ["O", 0.5248, 0.1724, 0.7047], ["O", 0.4007, 0.5546, 0.5168], ["O", 0.8065, 0.9618, 0.5567], ["Hf", 0.0413, 0.6206, 0.9219], ["O", 0.8237, 0.5641, 0.7878], ["O", 0.2318, 0.0129, 0.943], ["O", 0.6161, 0.2691, 0.8722], ["O", 0.1807, 0.7367, 0.7923], ["O", 0.3015, 0.7987, 0.9369], ["Hf", 0.0542, 0.3987, 0.7489], ["O", 0.7997, 0.662, 0.7205], ["O", 0.79, 0.5529, 0.5276], ["O", 0.1846, 0.1854, 0.5103], ["O", 0.3527, 0.5804, 0.9297], ["O", 0.5126, 0.3024, 0.5767], ["O", 0.9887, 0.7629, 0.6598], ["O", 0.6487, 0.8208, 0.7245], ["O", 0.6305, 0.1154, 0.5929], ["O", 0.9628, 0.5156, 0.7245], ["O", 0.0763, 0.9301, 0.7931], ["O", 0.68, 0.7923, 0.5183], ["O", 0.4121, 0.8356, 0.4958], ["O", 0.0502, 0.8839, 0.5759], ["O", 0.8245, 0.461, 0.8627], ["O", 0.368, 0.8418, 0.5934], ["O", 0.9915, 0.3788, 0.6087], ["O", 0.717, 0.6606, 0.9977], ["Hf", 0.7027, 0.6414, 0.5646], ["O", 0.74, 0.4679, 0.9477], ["O", 0.1032, 0.7263, 0.9651], ["O", 0.373, 0.8721, 0.6746], ["O", 0.5418, 0.4619, 0.8977], ["O", 0.4198, 0.7599, 0.7437], ["O", 0.2909, 0.0574, 0.7999], ["O", 0.513, 0.5521, 0.7718], ["O", 0.8944, 0.604, 0.9407], ["Hf", 0.2001, 0.8542, 0.5656], ["O", 0.826, 0.7487, 0.5694], ["O", 0.8607, 0.8875, 0.7095], ["O", 0.9131, 0.3623, 0.9782], ["O", 0.33, 0.1778, 0.5691], ["O", 0.3101, 0.2491, 0.7323], ["Hf", 0.3892, 0.4981, 0.881], ["O", 0.5264, 0.683, 0.564], ["O", 0.6899, 0.5556, 0.6143], ["Hf", 0.1615, 0.8612, 0.9246], ["O", 0.438, 0.4993, 0.5978], ["Hf", 0.4444, 0.1775, 0.756], ["O", 0.554, 0.6314, 0.6876], ["Hf", 0.7308, 0.6427, 0.9397], ["Hf", 0.4451, 0.5404, 0.6627], ["Si", 0.8005, 0.843, 0.5367], ["O", 0.1528, 0.3693, 0.6951], ["Hf", 0.4305, 0.6748, 0.8015], ["O", 0.9429, 0.8957, 0.8493], ["Hf", 0.8594, 0.3907, 0.9178], ["O", 0.5805, 0.1747, 0.799], ["O", 0.1115, 0.1397, 0.7563], ["Si", 0.8714, 0.2396, 0.7204], ["O", 0.8878, 0.9407, 0.6303], ["O", 0.8635, 0.8508, 0.4913], ["Hf", 0.3538, 0.3237, 0.5946], ["O", 0.5946, 0.4971, 0.546], ["O", 0.7886, 0.3704, 0.5705], ["O", 0.4326, 0.1031, 0.8733], ["O", 0.9248, 0.651, 0.8496], ["O", 0.3296, 0.5403, 0.8219], ["O", 0.1294, 0.626, 0.864]]}, "definitions": "The barrier for holes is the channel's valence edge less the insulator's, and that for electrons is the insulator's conduction edge less the channel's. By our own rule, the glass's valence edge passes over one filled level for every 20 anions, which in oxides usually puts it 0.2 to 0.7 eV under the highest, and with nitrogen can put it further. Its conduction edge passes over up to as many empty levels that are spread over fewer than ten atoms.", "run_times": ["r²SCAN and HSE06 on the channel's crystal in our DFT code (8 atoms): 64 s on 16 vCPUs (AMD EPYC).", "melt, quench and vibrations of the glass with PET-MAD, 6 runs (105 atoms): 1,187 to 1,259 s each on 4 vCPUs (Intel Xeon).", "r²SCAN relaxation of the glass in our DFT code, 6 runs (105 atoms): 178 to 429 s each on 16 vCPUs (AMD EPYC, Intel Xeon).", "levels of the glass in our DFT code, once with HSE06 and twice with dielectric-dependent PBE0, 6 runs (105 atoms): 356 to 573 s each on 16 vCPUs (AMD EPYC, Intel Xeon).", "melt and quench of the insulator on the channel with PET-MAD, 10 runs (259 atoms): 1,084 to 1,282 s each on 16 vCPUs (AMD EPYC).", "r²SCAN relaxation of the stack in our DFT code, 10 runs (259 atoms): 357 to 1,014 s each on 16 vCPUs (AMD EPYC, Intel Xeon)."]}